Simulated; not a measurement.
{"formula": "Ru2NbAl", "space_group": "Fm-3m", "property": "band gap", "method": {"name": "HSE06, without phonons or spin–orbit coupling, but for the values that name the coupling", "program": "dft", "known_error": "In our tests on 13 compounds of Ru, Rh or Os without moments, to which it gave under 2.3 eV, HSE06's gap was always wider than the measured one, by 0.35 eV on average."}, "notes": ["The change that spin–orbit coupling makes to the gap is from HSE06 made self-consistent with it."], "structure": {"cell": {"a": 6.154}, "sites": [["Ru", "8c", 0.25, 0.25, 0.25], ["Nb", "4a", 0, 0, 0], ["Al", "4b", 0.5, 0.5, 0.5]], "relaxed_in": "r²SCAN", "starting_structure": "a measured one from the Crystallography Open Database"}, "values": {"band_gap_eV": 0.19, "gap_type": "indirect", "valence_top_at": "Γ", "conduction_bottom_at": "X", "least_direct_gap_eV": 0.34, "least_direct_gap_at": "X", "band_gap_with_spin_orbit_eV": 0.18, "least_direct_gap_with_spin_orbit_eV": 0.34}, "ground_state": {"method": "r²SCAN", "program": "dft", "energy_above_hull_meV_per_atom": 0, "band_gap_eV": 0.0, "magnetic_order": "none"}, "run_times": {"this_property": ["HSE06 single point with band energies, 3 runs (4 atoms, 6×6×6 k-mesh): from 11 s (bands at 1 k-point) to 14 s (bands at 3 k-points) on 16 vCPUs (AMD EPYC), summing to 38 s.", "r²SCAN+SOC single point with band energies (4 atoms, 8×8×8 k-mesh, with a search for the band edges): 15 s on 4 vCPUs (AMD EPYC).", "HSE06+SOC single point with band energies, 3 runs (4 atoms, 6×6×6 k-mesh): from 33 s (bands at 1 k-point) to 73 s (bands at 3 k-points) on 16 vCPUs, summing to 2.8 min.", "Together these used 56 vCPU-minutes."]}}